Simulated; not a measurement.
{"formula": "Y3Te4", "space_group": "C2/m", "property": "optical response and colour of a metal", "method": {"name": "r²SCAN+rVV10", "program": "dft", "known_error": "In our tests on 21 metals, its reflectance near 633 nm missed the measured one by 4 percentage points in the median, but by 19 to 28 in copper, TiN and AuAl₂, and in an earlier test by 38 in VN."}, "notes": ["The spectrum is that of independent particles, without local fields or spin–orbit coupling. The free electrons' damping isn't calculated, but taken as 0.1 eV. The transitions between bands are smeared by 0.1 eV, and their lifetimes, which would smooth peaks and dips, are left out.", "A reflectance is a flat surface's at normal incidence, and the colour is that of its mirror reflection in daylight. They and ε are means over polarisations. The film is free-standing and has that mean ε, and the sunlight is AM1.5G. The sphere is far smaller than the wavelength, and a value for a range is a mean over photon energy.", "The lowest plasmon is taken as the first energy at which ε₁ rises through zero with an ε₂ under 2, or under 5 if that zero is sharp. The strongest peak of energy loss can lie far higher."], "caution": "The crystal's structure or ground state is in some doubt; see the notes after the results.", "values": {"unscreened_plasma_energy_of_free_electrons_eV": 3.15, "least_unscreened_plasma_energy_over_polarisations_eV": 2.77, "polarisation_of_plasmon_and_onset": "in the direction in which the crystal conducts best", "lowest_plasmon_eV": 1.21, "interband_onset_eV": null, "width_of_clear_window_above_plasmon_eV": 0.84, "reflectance_percent": {"450 nm": 33, "550 nm": 29, "633 nm": 22, "650 nm": 21}, "permittivity_at_633_nm": {"ε1": 7.6, "ε2": 1.1}, "interband_ε2": {"0.5 eV": 1.3, "0.75 eV": 2.7, "1 eV": 2.5, "1.25 eV": 0.8, "1.5 eV": 0.57, "2 eV": 1.0, "3 eV": 7.9, "5 eV": 8.6}, "colour_CIELAB": {"L*": 60, "a*": -5, "b*": -6, "C*": 8}, "sunlight_absorbed_by_an_opaque_piece_percent": 69, "daylight_through_a_10_nm_film_percent": 63, "width_of_hyperbolic_range_eV": 0.0, "absorption_of_a_small_sphere_in_water_um2_per_um3": {"400 to 700 nm": 6.7, "700 to 1350 nm": 11}, "mean_interband_ε2_from_800_to_2500_nm": 1.8}, "structure": {"cell": {"a": 14.301, "b": 4.326, "c": 7.466, "beta": 100.57}, "sites": [["Y", "2a", 0, 0, 0], ["Y", "4i", 0.253, 0, 0.7457], ["Te", "4i", 0.1211, 0, 0.3774], ["Te", "4i", 0.377, 0, 0.1341]], "relaxed_in": "r²SCAN+rVV10", "starting_structure": "a guess, made by putting other elements into another crystal's structure, and relaxing or resizing it with learned potentials"}, "ground_state": {"method": "r²SCAN+rVV10", "program": "dft", "energy_above_hull_meV_per_atom": 0, "magnetic_order": "none"}, "notes_on_the_results": {"notes": ["The free electrons' plasma energy is 3.15 eV (3.5 along b, 3.2 at 47° from a and 2.8 at 37° from c). The plasmon is given for light polarised in the direction in which the crystal conducts best. With the transitions between bands, the lowest plasmon lies at 1.21 eV, where that polarisation's ε₁ rises through zero and ε₂, with the free electrons' part, is 0.96.", "Up to 8 eV, the mean ε₂ of the transitions between bands has local peaks of 4.0 at 0.9 eV, 8.1 at 3.2 eV and 8.9 at 5.2 eV. For light polarised in the direction in which the crystal conducts best, the ε₂ of the transitions between bands is already over 1 at 0.3 eV, the lowest energy that is looked at, so no onset is given. But it falls under 1 higher up. Counting only energies below 5 eV, it stays there longest from 0.44 eV, and that stretch ends at 2.05 eV. It stays under 1 from the plasmon up to 2.05 eV, which is a clear window of 0.84 eV.", "At 633 nm, depending on the polarisation, the reflectance runs from 21 to 24%, a contrast of 3 points.", "Between 0.5 and 5 eV, a small sphere of it in water absorbs with its most prominent peak at 1.03 eV, where its cross-section for each volume is 39 μm² per μm³ and ε is −3.4 + 1.4i for the polarisation that absorbs most. The sphere's plasmon needs ε₁ near −3.5 and a small ε₂.", "From 5.83 eV to 7.06 eV, ε₁ is negative for one polarisation and positive for another, and that is the widest of several such stretches. But to count as hyperbolic it has to be larger in size than ε₂ in both, and no such range is 0.05 eV wide. Within that stretch it comes nearest at 6.34 eV, where ε is −0.67 + 7.5i at 34° from c and 0.60 + 6.9i along b.", "The remaining notes are on the crystal's structure and ground state.", "Only estimates put some other structures of this formula higher, so one may still be lower. They rest partly on a stored DFT result in the DFT code's r²SCAN, shifted by a fit to the scale of the DFT code's r²SCAN+rVV10, and partly on structures that a learned potential relaxed, and DFT didn't."]}, "run_times": {"this_property": ["r²SCAN+rVV10 single point with independent-particle optics (7 atoms, 270 k-points, 126 bands, k·p interpolation between the k-points): 36 s on 16 vCPUs (AMD EPYC)."]}}